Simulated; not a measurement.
{"formula": "Ni5O6", "space_group": "C2/m", "property": "a calculation that gave no result", "of": {"calculation": "magnetocrystalline anisotropy", "settings": {"functional": "r2SCAN", "self-consistent": false}}, "method": {"name": "magnetocrystalline anisotropy, for the crystal as relaxed in r²SCAN+U (U = 2.4 eV on Ni)", "program": "dft"}, "notes": ["The remaining notes are on the crystal's structure and ground state.", "In our tests on oxides of divalent Mn or Ni, the gap in r²SCAN with a U was mostly too narrow, by up to 1.8 eV.", "r²SCAN+U can choose the wrong magnetic order, or give one to a crystal that really has none."], "caution": "The crystal's structure or ground state is in some doubt; see the notes after the results.", "structure": {"cell": {"a": 5.126, "b": 8.653, "c": 5.108, "beta": 111.01}, "sites": [["Ni", "2a", 0, 0, 0], ["Ni", "4g", 0, 0.3393, 0], ["Ni", "4h", 0, 0.1694, 0.5], ["O", "4i", 0.2571, 0, 0.7788], ["O", "8j", 0.2215, 0.1848, 0.2335]], "relaxed_in": "r²SCAN+U (U = 2.4 eV on Ni)", "starting_structure": "a calculated one from the Materials Project"}, "ground_state": {"method": "r²SCAN+U", "program": "dft", "energy_above_hull_meV_per_atom": 55, "magnetic_order": "ferrimagnetic", "kind_of_order_is_decided_in_this_method": false}, "notes_on_the_results": {"notes": ["The anisotropy is not settled, since the spins' response to spin–orbit coupling comes out unstable. An unstable response may be the method's fault, or the calculated collinear order may be no minimum.", "The remaining notes are on the crystal's structure and ground state.", "The magnetic order is undecided, since most of the net moment is that of Ni spins, alone or in chains or layers, on which the other spins' couplings largely cancel, and no order was obtained that differs only in that these alternate."]}, "run_times": {"this_calculation": ["r²SCAN single point with force-theorem magnetic anisotropy, stopped by an error, 3 runs (11 atoms, 180 k-points, spin-polarised): 38 to 52 s each on 16 vCPUs (AMD EPYC), summing to 2.3 min."]}}